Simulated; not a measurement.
{"formula": "Rb2FeF5", "space_group": "Pnma", "property": "band gap and magnetic moments under pressure", "method": {"name": "r²SCAN+U (U = 2.5 eV on Fe), from cells of slightly less and more volume with the shape and atoms relaxed, at 0 K", "program": "dft", "known_error": "In our tests of r²SCAN on nine mostly stiff crystals without moments, the gap's dE/d ln V was on average 1.0 eV from the measured one and its dE/dP 7 meV per GPa, though a soft crystal's error per GPa can be many times that, and those tests say nothing of a magnet's slopes."}, "notes": ["The remaining notes are on the crystal's structure and ground state.", "In our tests on five chlorides and bromides, the gap in r²SCAN with a U was up to 1.5 eV too narrow. We have tested no fluoride, whose gap may be several eV too narrow.", "r²SCAN+U can choose the wrong magnetic order, or give one to a crystal that really has none."], "caution": "Some of these results are doubtful; see the notes after them.", "values": {"gap_slope_with_pressure_meV_per_GPa": -7.9, "gap_slope_with_log_volume_eV": 0.29, "least_direct_gap_slope_with_log_volume_eV": 0.33, "log_moment_slope_with_log_volume": 0.01, "hydrostatic_bulk_modulus_GPa": 36.4}, "structure": {"cell": {"a": 7.529, "b": 5.816, "c": 12}, "sites": [["Rb", "4c", 0.0146, 0.25, 0.2231], ["Rb", "4c", 0.3452, 0.25, 0.9156], ["Fe", "4c", 0.336, 0.25, 0.564], ["F", "4a", 0, 0, 0], ["F", "4c", 0.2179, 0.25, 0.4207], ["F", "4c", 0.486, 0.25, 0.691], ["F", "8d", 0.1886, 0.0106, 0.6183]], "relaxed_in": "r²SCAN+U (U = 2.5 eV on Fe)", "starting_structure": "a measured one from the Crystallography Open Database"}, "ground_state": {"method": "r²SCAN+U", "program": "dft", "energy_above_hull_meV_per_atom": 0, "band_gap_eV": 3.87, "magnetic_order": "antiferromagnetic"}, "notes_on_the_results": {"notes": ["With 2% less and more volume (steps of 0.02 in ln V), and the shape and atoms relaxed, in the same magnetic order, the pressure changes by +0.77 and −0.68 GPa, which is a bulk modulus of 36.4 GPa. Each 1% of volume changes a by 0.43%, b by 0.24% and c by 0.34%.", "The r²SCAN+U gap changes by −6 meV when squeezed and by +5 meV when stretched, so dE/d ln V is 0.29 eV and dE/dP is −7.9 meV per GPa.", "The least direct gap changes by −7 meV when squeezed and by +6 meV when stretched, so its dE/d ln V is 0.33 eV and its dE/dP is −9.0 meV per GPa.", "The integral of the spin density's size, which is 0.62 μB per atom, changes by −0.02% when squeezed and by +0.02% when stretched, so d ln m/d ln V is 0.01.", "A slope of under 1 eV in the volume is within the method's error, so even its sign is unsure."]}, "run_times": {"this_property": ["r²SCAN+U relaxation in a fixed cell, 6 runs (32 atoms, 105 k-points, spin-polarised): from 55 s (2 steps) to 2.0 min (4 steps) on 16 vCPUs (AMD EPYC), summing to 9.4 min.", "r²SCAN+U single point with band energies, 3 runs (32 atoms, 105 k-points, bands at 35 k-points, spin-polarised): 50 to 68 s each on 16 vCPUs (AMD EPYC), summing to 3.1 min.", "Together these used 3.3 vCPU-hours."]}}